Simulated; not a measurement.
{"formula": "Ca2ScPd2", "space_group": "P4/mbm", "property": "electric field gradients and quadrupole couplings", "method": {"name": "r²SCAN", "program": "our DFT code", "known_error": "In our tests on 74 crystals, 83 quadrupole couplings of various elements lay typically 10% from the measured ones, and within 25% four times in five, though small ones can be far off."}, "notes": ["The gradients are for atoms at rest. Vzz is the tensor's principal value of largest size. A coupling is the size of eQVzz/h, for the isotope's tabulated quadrupole moment Q (Stone, IAEA, INDC(NDS)-0833, 2021).", "The gradient at Pd is what is left of large parts that cancel. In our repeats of gradients over 0.3 × 10²¹ V/m² that passed our other checks, our DFT code's and VASP's sizes differed by over a quarter at 3 of 36 sites of Pd and 12 of 55 of Pt."], "caution": "Some of these results are doubtful; see the notes after them.", "values": {"sites": {"Ca": {"Vzz_1e21_V_per_m2": -2.11, "asymmetry": 0.29, "isotope": "43Ca", "quadrupole_coupling_size_MHz": 2.09, "highest_NQR_line_MHz": 0.443}, "Sc": {"Vzz_1e21_V_per_m2": 3.39, "asymmetry": 0.0, "Vzz_axis": "along c", "isotope": "45Sc", "quadrupole_coupling_size_MHz": 18.0, "highest_NQR_line_MHz": 3.86}, "Pd": {"Vzz_1e21_V_per_m2": -8.88, "asymmetry": 0.45, "isotope": "105Pd", "quadrupole_coupling_size_MHz": 142, "highest_NQR_line_MHz": 41.0}}}, "structure": {"cell": {"a": 7.224, "c": 4.45}, "sites": [["Ca", "4g", 0.1681, 0.6681, 0], ["Sc", "2b", 0, 0, 0.5], ["Pd", "4h", 0.3652, 0.8652, 0.5]], "relaxed_in": "r²SCAN", "starting_structure": "a calculated one from the Alexandria database"}, "ground_state": {"method": "r²SCAN", "program": "our DFT code", "energy_above_hull_meV_per_atom": 102, "magnetic_order": "none"}, "notes_on_the_results": {"notes": ["At Ca and Pd, a coarser mesh of k-points may change the gradient by up to a quarter, or by 0.04 × 10²¹ V/m² where it is small."]}, "run_times": {"this_property": ["Our DFT code, r²SCAN single point with electric field gradients (10 atoms, 1,664 k-points): 15 s on 16 vCPUs (AMD EPYC).", "Our DFT code, r²SCAN single point with electric field gradients (10 atoms, 800 k-points): 25 s on 4 vCPUs (AMD EPYC).", "Together these used 5.7 vCPU-minutes."]}}